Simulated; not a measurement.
{"material": "amorphous SiO₂/largely crystalline HfO₂ with an oxide layer of 75% Ti and 25% Mg", "family": "dipole layers between amorphous silica and largely crystalline hafnia", "design": {"dopant": "Mg", "codopant": "Ti", "share": 75}, "added_cations_1e14_per_cm2": {"Mg": 1.81, "Ti": 5.44}, "method": "Learned potentials made this structure. NEP89 quenched the two films, and PET-MAD relaxed them, and then, with every mass set to 25 u, melted the middle of the stack at 5000 K, held it at 3200 K for 4.5 ps, cooled it to 1400 K in 9 ps and then to 100 K, and relaxed it. r²SCAN at 500 eV (PAW, Γ point, dipole correction) then relaxed it for up to 12 steps, towards 0.12 eV/Å. Atoms tagged 0 stayed where the potentials put them, and those tagged 2 moved as one body. The undoped stacks' and crystalline oxides' values were calculated beforehand in the DFT code, with the same PAW files. A threshold shift is the vacuum step of a blank, which is the same stack with a layer of HfO₂, less this stack's.", "check_against_measurements": "This method missed its check: for six elements, differences between mean shifts were 0.32 V off, where 0.25 was allowed and predicting no change gives 0.44. That supports a large change's direction, and not its size. The other quantities are unchecked. Measured with Ti alone, in other stacks: about +0.25 V for 1 nm of its oxide (Maeng et al., Applied Physics Letters 96, 082905, 2010).", "limits": "There is no silicon channel, gate metal or fixed charge, and the layer was put at the interface by hand. The potentials have no explicit long-range electrostatics. PET-MAD's energies favour large dipoles more than r²SCAN's do, so it probably exaggerates differences between layers. The slab's free faces can set its gap. The melt's height is fixed by an assumed volume for each oxide, which the added thickness mostly repeats.", "note": "This is one small glass. Its step scatters from glass to glass by 0.6 to 1.2 V, depending on the layer, so only the mean of many is a prediction. A state's shares are as the DFT code divides it among the atoms, and another division would give other shares.", "zero_of_the_shifts": "The blank only adds HfO₂ to HfO₂, which should shift nothing, yet its vacuum step lies 0.26 ± 0.05 V from that of the stack with no layer, for an unknown cause. So the zero of these shifts is unsure by about that much, and those from the blank were mostly more negative than the measured ones. This layer's mean shift is negative from the blank and positive from the stack with no layer, so the calculation doesn't show which way it moves a threshold.", "threshold_shift_of_all_cells_V": {"mean": -0.209, "standard_error": 0.064, "cells": 125, "mean_from_the_stack_with_no_layer": 0.057}, "r2SCAN": {"vacuum_step_hafnia_less_silica_eV": -0.802, "slab_gap_eV": 2.769, "highest_filled_state_shares": {"O": 0.95, "Si": 0.0, "Hf": 0.05, "Ti": 0.0, "Mg": 0.0}, "lowest_empty_state_shares": {"O": 0.19, "Si": 0.01, "Hf": 0.01, "Ti": 0.79, "Mg": 0.0}, "threshold_shift_V": -0.475, "largest_force_left_eV_per_angstrom": 0.078, "dopants": {"Mg": {"effective_coordination_number": 3.87, "oxygen_bond_angstrom": 1.998, "share_of_its_oxygens_on_Si": 0.78, "share_of_its_oxygens_on_Hf": 0.44}, "Ti": {"effective_coordination_number": 4.4, "oxygen_bond_angstrom": 1.88, "share_of_its_oxygens_on_Si": 0.35, "share_of_its_oxygens_on_Hf": 0.65}}, "Si_O_Si_bridges": 40, "oxygens_on_one_Si": 16, "O_O_bonds": 0}, "structure_from_the_learned_potentials": {"cell_angstrom": [10.5, 10.5, 29.0], "elements": "O O O O O O Si O Si Si Si O O O O O Si Si Si O O O O O O Si Si Si O O O Si O O O O Si O O O O Si O O O O Si Si O O Si Si O O Si O O O O O Si Si Si Si O O O Si O O O Si O O Hf O O Hf Hf Hf O O O Hf O O O O Hf O O O Hf O O Hf O O O O Hf O Hf O O Hf O O O O O O Hf Hf Hf O Hf Hf O O O Hf Hf O Hf O O O Hf O Hf O O O O O O O O Hf Hf O O Hf O Ti O O O O Mg O Ti Ti O O O Mg O O O Ti Ti Ti O O", "tags": "0100011001001011101011011001110111101000011011110111000011000001101010102222111211211221221221212221112212222111221111111222111212112121212222111111111111111111111111", "positions_angstrom": [[2.609, 7.785, 8.357], [7.559, 4.589, 11.375], [5.663, 5.964, 8.574], [4.306, 8.141, 6.408], [8.296, 1.01, 6.245], [6.543, 6.969, 11.989], [7.988, 0.458, 11.226], [8.242, 5.737, 7.569], [5.286, 4.387, 8.508], [2.019, 4.736, 11.906], [10.488, 8.053, 6.522], [6.395, 3.799, 7.498], [0.903, 0.956, 13.271], [2.153, 3.563, 5.788], [5.03, 3.56, 9.902], [1.229, 9.93, 9.494], [3.557, 2.692, 15.401], [8.825, 5.439, 6.082], [1.29, 8.324, 9.133], [3.838, 4.085, 7.846], [4.768, 0.998, 10.205], [3.566, 4.747, 12.21], [0.274, 1.742, 6.078], [6.81, 9.611, 17.158], [5.076, 7.58, 14.194], [6.728, 1.001, 6.575], [0.624, 3.317, 6.323], [4.045, 8.792, 13.659], [7.864, 6.784, 9.824], [9.544, 10.48, 10.924], [6.477, 1.127, 8.203], [5.795, 0.192, 9.314], [1.434, 6.122, 12.565], [6.962, 10.118, 10.291], [8.905, 3.014, 13.176], [6.797, 8.0, 7.593], [1.304, 3.215, 9.305], [1.538, 8.068, 6.005], [9.853, 0.628, 8.273], [2.889, 5.972, 6.333], [6.051, 10.086, 6.152], [1.652, 7.672, 12.126], [0.411, 2.067, 10.07], [4.785, 4.361, 5.429], [3.174, 2.197, 11.571], [2.696, 2.377, 9.085], [3.919, 2.355, 10.154], [0.048, 0.531, 9.71], [9.567, 6.902, 5.784], [1.566, 4.466, 10.328], [6.463, 6.898, 13.583], [7.848, 6.202, 11.327], [9.976, 4.324, 5.753], [4.895, 9.647, 8.473], [7.15, 6.618, 8.386], [6.222, 2.207, 5.592], [0.537, 8.4, 13.042], [1.293, 7.636, 10.568], [7.487, 4.775, 5.319], [0.604, 3.731, 7.877], [3.409, 4.463, 6.312], [5.507, 8.925, 7.155], [6.265, 3.812, 5.878], [7.742, 3.141, 12.081], [3.151, 8.266, 12.402], [0.049, 7.833, 8.174], [1.202, 3.555, 12.73], [2.859, 7.511, 6.773], [9.114, 6.526, 12.236], [9.984, 9.557, 6.174], [7.908, 2.043, 10.882], [9.77, 0.587, 6.666], [8.745, 3.745, 21.666], [1.752, 8.996, 21.673], [6.996, 10.41, 22.152], [3.496, 1.35, 23.681], [1.776, 5.382, 18.164], [8.309, 8.377, 16.37], [1.686, 3.889, 19.592], [5.247, 2.497, 23.254], [3.324, 7.828, 19.662], [5.393, 0.846, 18.578], [3.501, 9.042, 23.632], [9.798, 7.029, 14.073], [9.318, 9.808, 17.687], [1.749, 6.274, 21.864], [6.998, 6.601, 23.676], [10.386, 4.964, 19.996], [6.997, 5.16, 22.15], [1.748, 3.747, 21.669], [10.195, 5.144, 14.653], [5.25, 3.743, 21.668], [3.497, 10.409, 22.155], [5.388, 5.063, 17.758], [8.747, 8.994, 21.67], [10.418, 3.262, 14.429], [10.499, 6.601, 23.678], [5.246, 1.023, 21.866], [6.998, 1.352, 23.676], [2.909, 2.396, 19.218], [10.445, 6.395, 18.144], [3.722, 6.876, 16.629], [8.746, 2.498, 23.252], [3.499, 3.792, 23.626], [6.502, 1.211, 15.48], [1.75, 7.746, 23.256], [1.748, 1.024, 21.865], [10.497, 1.352, 23.679], [3.499, 6.599, 23.677], [3.432, 4.907, 20.083], [6.897, 6.717, 16.548], [1.483, 8.075, 17.605], [10.498, 10.411, 22.154], [3.498, 5.16, 22.15], [8.917, 9.052, 19.594], [8.809, 4.964, 17.946], [3.816, 6.19, 18.7], [5.248, 5.798, 15.901], [2.001, 2.808, 14.965], [8.369, 7.452, 18.481], [6.332, 2.678, 12.836], [5.248, 7.746, 23.252], [1.748, 2.497, 23.254], [10.497, 9.042, 23.63], [5.171, 9.208, 19.45], [3.442, 10.318, 20.004], [5.705, 7.26, 19.04], [8.748, 1.021, 21.864], [1.686, 9.109, 19.462], [5.246, 8.995, 21.667], [10.252, 1.113, 17.704], [8.172, 1.87, 18.262], [5.248, 6.272, 21.862], [10.495, 10.31, 20.015], [6.995, 9.043, 23.626], [4.288, 4.124, 15.271], [6.998, 3.794, 23.628], [0.101, 7.749, 19.66], [10.495, 3.794, 23.625], [10.497, 5.162, 22.151], [8.748, 7.746, 23.255], [8.748, 6.273, 21.864], [0.104, 2.634, 18.998], [8.79, 3.652, 19.429], [4.009, 9.456, 17.634], [2.906, 8.548, 16.602], [6.195, 5.374, 14.074], [10.081, 2.038, 16.01], [9.848, 7.03, 16.32], [3.802, 1.89, 16.732], [10.002, 10.113, 13.358], [7.763, 7.497, 14.321], [3.434, 1.021, 18.317], [7.033, 6.034, 18.407], [7.725, 0.266, 12.828], [9.442, 9.117, 14.91], [7.199, 4.932, 19.92], [4.957, 4.03, 13.249], [1.668, 0.25, 17.952], [3.003, 9.093, 14.856], [7.058, 9.832, 19.993], [6.75, 0.862, 17.396], [2.273, 2.006, 13.117], [6.082, 0.986, 13.777], [4.113, 1.908, 14.049], [5.037, 10.022, 13.333]]}, "structure_after_r2SCAN": {"cell_angstrom": [10.5, 10.5, 29.0], "elements": "O O O O O O Si O Si Si Si O O O O O Si Si Si O O O O O O Si Si Si O O O Si O O O O Si O O O O Si O O O O Si Si O O Si Si O O Si O O O O O Si Si Si Si O O O Si O O O Si O O Hf O O Hf Hf Hf O O O Hf O O O O Hf O O O Hf O O Hf O O O O Hf O Hf O O Hf O O O O O O Hf Hf Hf O Hf Hf O O O Hf Hf O Hf O O O Hf O Hf O O O O O O O O Hf Hf O O Hf O Ti O O O O Mg O Ti Ti O O O Mg O O O Ti Ti Ti O O", "tags": "0100011001001011101011011001110111101000011011110111000011000001101010102222111211211221221221212221112212222111221111111222111212112121212222111111111111111111111111", "positions_angstrom": [[2.609, 7.785, 8.357], [7.469, 4.622, 11.302], [5.663, 5.964, 8.574], [4.306, 8.141, 6.408], [8.296, 1.01, 6.245], [6.309, 6.939, 11.94], [7.985, 0.497, 11.181], [8.242, 5.737, 7.569], [5.286, 4.387, 8.508], [2.0, 4.752, 11.888], [10.488, 8.053, 6.522], [6.395, 3.799, 7.498], [0.818, 0.916, 13.173], [2.153, 3.563, 5.788], [5.012, 3.552, 9.895], [1.255, 9.944, 9.461], [3.471, 2.673, 15.368], [8.825, 5.439, 6.082], [1.278, 8.331, 9.13], [3.838, 4.085, 7.846], [4.759, 1.007, 10.217], [3.547, 4.723, 12.169], [0.274, 1.742, 6.078], [6.251, 9.905, 17.142], [4.708, 7.614, 14.09], [6.728, 1.001, 6.575], [0.624, 3.317, 6.323], [3.795, 8.929, 13.589], [7.816, 6.826, 9.84], [9.529, 10.485, 10.887], [6.477, 1.127, 8.203], [5.78, 0.203, 9.313], [1.426, 6.138, 12.512], [6.958, 10.133, 10.273], [8.864, 3.173, 13.139], [6.797, 8.0, 7.593], [1.297, 3.208, 9.3], [1.538, 8.068, 6.005], [9.853, 0.628, 8.273], [2.889, 5.972, 6.333], [6.051, 10.086, 6.152], [1.445, 7.699, 12.128], [0.417, 2.058, 10.067], [4.785, 4.361, 5.429], [3.08, 2.179, 11.537], [2.69, 2.379, 9.057], [3.892, 2.357, 10.156], [0.06, 0.526, 9.7], [9.567, 6.902, 5.784], [1.531, 4.454, 10.325], [6.152, 6.968, 13.534], [7.678, 6.24, 11.338], [9.976, 4.324, 5.753], [4.895, 9.647, 8.473], [7.15, 6.618, 8.386], [6.222, 2.207, 5.592], [0.321, 8.373, 13.092], [1.097, 7.671, 10.564], [7.487, 4.775, 5.319], [0.604, 3.731, 7.877], [3.409, 4.463, 6.312], [5.507, 8.925, 7.155], [6.265, 3.812, 5.878], [7.7, 3.196, 12.032], [2.891, 8.435, 12.336], [0.049, 7.833, 8.174], [1.177, 3.611, 12.785], [2.859, 7.511, 6.773], [8.871, 6.583, 12.336], [9.984, 9.557, 6.174], [7.927, 2.085, 10.853], [9.77, 0.587, 6.666], [8.13, 4.017, 21.586], [1.137, 9.268, 21.593], [6.38, 10.681, 22.071], [2.88, 1.622, 23.6], [1.167, 5.642, 18.104], [7.798, 8.626, 16.296], [1.091, 4.137, 19.489], [4.632, 2.769, 23.174], [2.724, 8.086, 19.613], [4.802, 1.005, 18.726], [2.886, 9.313, 23.551], [9.457, 7.189, 14.161], [8.779, 10.037, 17.589], [1.133, 6.546, 21.783], [6.383, 6.872, 23.596], [9.781, 5.219, 19.902], [6.382, 5.431, 22.07], [1.133, 4.018, 21.589], [10.138, 5.341, 14.707], [4.635, 4.015, 21.587], [2.882, 10.681, 22.075], [4.824, 5.334, 17.715], [8.132, 9.266, 21.59], [10.324, 3.465, 14.443], [9.884, 6.872, 23.598], [4.631, 1.294, 21.786], [6.382, 1.623, 23.596], [2.306, 2.814, 18.634], [9.831, 6.609, 18.141], [3.181, 7.063, 16.522], [8.131, 2.769, 23.171], [2.884, 4.064, 23.545], [6.35, 1.283, 15.313], [1.134, 8.017, 23.176], [1.133, 1.296, 21.785], [9.882, 1.624, 23.598], [2.884, 6.87, 23.596], [2.818, 5.164, 19.996], [6.329, 7.003, 16.497], [0.954, 8.327, 17.487], [9.882, 10.682, 22.074], [2.883, 5.431, 22.07], [8.31, 9.326, 19.505], [8.178, 5.194, 17.896], [3.226, 6.458, 18.619], [4.762, 5.994, 15.818], [1.883, 2.662, 15.023], [7.782, 7.709, 18.425], [6.288, 2.734, 12.761], [4.633, 8.018, 23.172], [1.132, 2.768, 23.174], [9.882, 9.314, 23.549], [4.584, 9.457, 19.428], [2.792, 10.638, 19.909], [5.106, 7.522, 18.983], [8.132, 1.293, 21.783], [1.098, 9.357, 19.354], [4.631, 9.266, 21.587], [9.715, 1.347, 17.684], [7.507, 2.1, 18.148], [4.633, 6.543, 21.781], [9.897, 10.587, 19.909], [6.38, 9.314, 23.546], [4.053, 4.172, 15.29], [6.382, 4.065, 23.548], [-0.485, 8.022, 19.578], [9.879, 4.065, 23.545], [9.882, 5.433, 22.071], [8.133, 8.018, 23.174], [8.133, 6.545, 21.784], [-0.53, 2.862, 18.999], [8.156, 3.882, 19.365], [3.444, 9.66, 17.581], [2.409, 8.749, 16.491], [5.94, 5.475, 14.123], [9.79, 2.306, 16.005], [9.224, 7.175, 16.309], [3.96, 1.812, 16.633], [9.834, 10.174, 13.36], [7.376, 7.705, 14.276], [2.917, 1.236, 18.23], [6.434, 6.297, 18.357], [7.692, 0.317, 12.776], [9.136, 9.235, 14.892], [6.593, 5.192, 19.865], [4.874, 4.01, 13.284], [1.13, 0.508, 17.87], [2.77, 9.331, 14.769], [6.471, 10.051, 19.956], [6.021, 1.137, 17.321], [2.159, 1.993, 13.085], [5.984, 1.029, 13.652], [4.051, 2.013, 13.966], [4.893, 10.059, 13.259]]}, "run_times": ["melt and quench of 2 cells with the learned potential PET-MAD, 64 runs (166 atoms): 2,293 to 5,733 s each on 4 vCPUs (AMD EPYC, Intel Xeon).", "r²SCAN relaxation, 127 runs (166 atoms): 90 to 1,188 s each on 16 vCPUs (AMD EPYC, Intel Xeon).", "HSE06 single point, 4 runs (166 atoms): 429 to 590 s each on 16 vCPUs (AMD EPYC)."]}